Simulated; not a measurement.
{"formula": "BaAgSb", "space_group": "P6_3/mmc", "property": "shifts of the vibrations at Γ with pressure", "method": {"name": "harmonic modes at Γ, from force constants by displacements in r²SCAN+rVV10, in cells with 1% less and more volume, with the shape and atoms relaxed", "program": "The DFT code, with our own scripts for the modes and their slopes", "known_error": "In our tests on 14 insulators without moments, half of 62 measured slopes, all under 10 cm⁻¹ per GPa, were met within 0.4, and nine in ten within 1.1."}, "notes": ["A Grüneisen parameter is −d ln ν/d ln V, and a slope is that times the frequency over the bulk modulus, both at zero pressure and 0 K.", "In our tests, two codes' Grüneisen parameters differed by up to 0.15 for lines above 170 cm⁻¹, and mostly by up to 0.4 for those from 90 to 150, and none under 90 was compared. For a line near 90 cm⁻¹ that pressure softens fast, they were −5.9 and −4.4.", "Polar modes are taken at their transverse frequencies.", "The values leave out spin–orbit coupling.", "The remaining notes are on the crystal's structure and ground state.", "With spin–orbit coupling a gap in r²SCAN+rVV10 is usually too narrow, so it needn't be nearer the real one than the gap without."], "caution": "The crystal's structure or ground state is in some doubt; see the notes after the results.", "values": {"highest_mode_slope_cm-1_per_GPa": 5.9, "highest_mode_gruneisen_parameter": 1.7, "least_gruneisen_parameter_of_modes_from_50_cm-1": -0.8, "modes": [{"frequency_cm-1": 58, "symmetry": "E2g", "allowed_in": "Raman", "gruneisen_parameter": 2.2, "slope_cm-1_per_GPa": 2.9, "kinetic_energy_and_motion": "Ag 56%, Sb 44%"}, {"frequency_cm-1": 60, "symmetry": "A2u", "allowed_in": "infrared", "gruneisen_parameter": -0.8, "slope_cm-1_per_GPa": -1.1, "kinetic_energy_and_motion": "Ag 55%, Sb 44%"}, {"frequency_cm-1": 64, "symmetry": "B1g", "allowed_in": "neither Raman nor infrared", "gruneisen_parameter": 0.8, "slope_cm-1_per_GPa": 1.2, "kinetic_energy_and_motion": "Ag 99%"}, {"frequency_cm-1": 69, "symmetry": "E2u", "allowed_in": "neither Raman nor infrared", "gruneisen_parameter": 2.1, "slope_cm-1_per_GPa": 3.4, "kinetic_energy_and_motion": "Ba 100%"}, {"frequency_cm-1": 86, "symmetry": "B1g", "allowed_in": "neither Raman nor infrared", "gruneisen_parameter": 0.6, "slope_cm-1_per_GPa": 1.2, "kinetic_energy_and_motion": "Sb 99%"}, {"frequency_cm-1": 88, "symmetry": "E1u", "allowed_in": "infrared", "gruneisen_parameter": 2.3, "slope_cm-1_per_GPa": 4.5, "kinetic_energy_and_motion": "Ba 61%, Ag 26%"}, {"frequency_cm-1": 97, "symmetry": "A2u", "allowed_in": "infrared", "gruneisen_parameter": 2.2, "slope_cm-1_per_GPa": 5.0, "kinetic_energy_and_motion": "Ba 62%, Sb 22%, Ag 15%"}, {"frequency_cm-1": 118, "symmetry": "B2u", "allowed_in": "neither Raman nor infrared", "gruneisen_parameter": 1.2, "slope_cm-1_per_GPa": 3.3, "kinetic_energy_and_motion": "Ba 100%"}, {"frequency_cm-1": 145, "symmetry": "E1u", "allowed_in": "infrared", "gruneisen_parameter": 1.8, "slope_cm-1_per_GPa": 5.9, "kinetic_energy_and_motion": "Sb 55%, Ag 44%; stretches Ag–Sb"}, {"frequency_cm-1": 147, "symmetry": "E2g", "allowed_in": "Raman", "gruneisen_parameter": 1.7, "slope_cm-1_per_GPa": 5.9, "kinetic_energy_and_motion": "Sb 56%, Ag 44%; stretches Ag–Sb"}], "bulk_modulus_GPa": 44, "percent_change_of_axes_for_1_percent_of_volume": {"a": 0.22, "c": 0.57}}, "structure": {"cell": {"a": 4.843, "c": 9.202}, "sites": [["Ba", "2a", 0, 0, 0], ["Ag", "2c", "1/3", "2/3", 0.25], ["Sb", "2d", "1/3", "2/3", 0.75]], "relaxed_in": "r²SCAN+rVV10", "starting_structure": "a calculated one from the Materials Project"}, "ground_state": {"method": "r²SCAN+rVV10", "program": "dft", "energy_above_hull_meV_per_atom": 0, "magnetic_order": "none"}, "notes_on_the_results": {"notes": ["A separate calculation of its harmonic spectrum, by frozen waves, found no imaginary mode at its own wavevectors.", "The remaining notes are on the crystal's structure and ground state.", "In r²SCAN+rVV10, a gap as narrow as this crystal's is often half the real one, or less."]}, "run_times": {"this_property": ["r²SCAN+rVV10 relaxation in a fixed cell, 5 runs (6 atoms, 256 k-points, 1 step): 9 to 12 s each on 4 vCPUs, summing to 56 s.", "r²SCAN+rVV10 finite-difference Γ-point phonons with their ground state, 4 runs (6 atoms): from 30 s (256 k-points) to 1.9 min (1,008 k-points) on 16 vCPUs (AMD EPYC), summing to 5.5 min.", "Together these used 93 vCPU-minutes."]}}